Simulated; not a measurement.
{"step": "Si2Cl6* → 2 SiCl3*", "covered_by": "acac*, 4 in the cell, or 2.6 a nm²", "abbreviations": {"acac": "acetylacetonate, C5H7O2"}, "face": "CoSi(100)", "about": "Part of a network of reactions for the thermal atomic layer deposition of CoSi on itself. The slab was cut from the crystal at rev-vdW-DF2's lattice (a = 4.419 Å), and is 7.5 Å thick, with its lowest 50% of atoms held and Co and Si outermost. In rev-vdW-DF2 it had the lowest surface energy, by only 1 to 3%, of 29 endings of 6 low-index faces that aren't polar, each in its smallest cell, at chemical potentials midway between those of the film's equilibria with its two neighbouring solids. In rev-vdW-DF2's tests of this slab with Cl, CO and an adatom, a finer k-mesh than the energies' moved an energy of adsorption by up to 0.008 eV (0.5%), a wider cell (where the site was the same) by 0.005 eV (0.3%), and more held layers by 0.01 eV (0.7%), where the percentages are of those energies' mean size. The clean slab has no moment in rev-vdW-DF2, but r²SCAN+rVV10 has a magnetic state that is 20 meV an atom lower, which isn't used.", "method": "Plane-wave PAW DFT in our DFT code. rev-vdW-DF2 made the structures and vibrations, from starts that learned potentials proposed, and r²SCAN+rVV10, optB88-vdW and RPBE are single points on those structures. optB88-vdW is close kin to rev-vdW-DF2, so their agreement shows little. RPBE has no dispersion, so it binds large fragments too weakly, to the slab and to each other. A star marks what is adsorbed. Energies are electronic, with no zero-point energy unless they say so. PET-MAD ran with D3 dispersion. The slab is Co64Si64, with its lowest 64 atoms held, in a cell of 1.56 nm² by 27.5 Å, with a dipole correction. Its k-mesh is 2×2 shifted for structures and 2×2 shifted for energies, which are extrapolated from a Gaussian smearing of 0.2 eV. Each energy had a search for lower electronic states. rev-vdW-DF2's also tested for a magnet, and the other methods have spin only where it found one. In a bond or a structure the slab's atoms are marked (s) and the layer's (l), and z is from the slab's highest atom under the layer alone. Atoms count as bonded within 1.22 times the sum of their covalent radii plus 0.1 Å, and hollows of different stacking aren't told apart. Wavenumbers are with the slab held still, so by the reduced mass the stretch of a bond to one of its atoms is too low, by up to about half where that atom is much the lighter. The layer is held still too, so the stretch of a heavy atom's bond to one of its light atoms can be several times too low. The layer's copies are spectators, and whatever the equation names is added to them. Every structure has that same count, which stay whole on the slab but are arranged anew, and its energy is taken against the layer alone, as its own search arranged it, which needn't be the lowest way. What is added can squeeze the spectators into the rest of a small cell, which can cost more than on a wide face at this coverage. Only a metal atom that is added, bare or in a complex, may bond to spectators, and not if one of its ligands is their like. Any other bond to one counts as another species, and so as another step. Whether such a layer would form, or last at a process's temperature, isn't tested here. Each reactant and product is at its lowest found, in a cell of its own with the whole layer. But Si2Cl6* was sought by landing the free molecule, so a lower form may lie behind a barrier. A path may pass through such a form, and the values still count from the given one.", "the_layer_alone_in_rev-vdW-DF2": {"copies_by_their_bonds": {"C to 1 Co (×3); O to 1 Si (×2)": 1, "C to 1 Co (×2); O to 1 Si (×2)": 1, "C to 1 Co; C to 1 Co and 1 Si; O to 1 Si (×2)": 1, "O to 1 Co; O to 1 Si": 1}}, "search": "The learned potential PET-MAD began 18 scans and 40 guesses with the bonds half made, tried tops in 112 further arrangements of the spectators, and refined the lowest. DFT tried 3 of its lowest paths, and a lower one may exist. Moves between sites, of the spectators too, are taken to be faster than the step.", "known_errors": ["Against 15 barriers of small molecules on Ru, Rh, Ir and NiAl, derived from measurements (three are those of functionals that match molecular beams, one of them RPBE), the mean absolute error was 0.41 eV (46% of the mean size) in rev-vdW-DF2, 0.50 (55%) in r²SCAN+rVV10, 0.35 (39%) in optB88-vdW and 0.16 (18%) in RPBE. On average rev-vdW-DF2 put the 7 from the gas 0.56 eV (77%) too low, the 5 splittings on the surface 0.29 eV (31%) too low and the 3 recombinations 0.28 eV (22%) too high. In rev-vdW-DF2, 29 differences between them of over 0.2 eV (0.87 on average) were 58% off, and 86% had the right sign. So rev-vdW-DF2 missed our pass mark (0.2 eV and 25%, with differences under 50% off and 85% right in sign). RPBE met it. Trends between faces are barely tested. No measured case had a halogen, a precursor or a large ligand, or was on Mo or a silicide.", "That check is of clean faces. Among spectators only two values were checked, water's binding among O on Ru and CO's barrier to burning among O on Rh (with 0.44 of a layer, against the measured 0.5), and the mean absolute error was 0.18 eV (20% of the mean size) in rev-vdW-DF2, 0.33 (37%) in r²SCAN+rVV10, 0.18 (21%) in optB88-vdW and 0.27 (30%) in RPBE. These are too few for a pass.", "A lower arrangement may exist. A fragment that is no step's reactant has seldom had such a start.", "Of 161 random states and tops on covered faces, a search twice as long from another seed found one lower by over 0.1 eV for 29 (18%), by 1.12 eV at most, and only a higher one for 25. It found one for 1 of the 2 that had none.", "In 14 random cases with no spin in the narrower cells, VASP's r²SCAN+rVV10 gave the saddles' heights over their two ends within 0.008 eV of this program's on average (1.0% of their mean size), and 0.04 eV at worst."], "outcome": "The top is a saddle that was converged on DFT's forces, with a negative curvature along its mode. DFT relaxations from its two sides gave the structures before and after it. Those could stop at 0.05 eV/Å, so either may be a shelf and no true minimum.", "top_above_the_reactants_eV": {"covered": {"rev-vdW-DF2": 2.24, "r²SCAN+rVV10": 2.42, "optB88-vdW": 2.19, "RPBE": 3.86, "range": "1.67 eV, 62% of their mean size (0.23 eV without RPBE)"}, "clean": {"rev-vdW-DF2": 0.24, "r²SCAN+rVV10": 0.35, "optB88-vdW": 0.3, "RPBE": 0.46}}, "top_above_the_free_molecule_eV": {"covered": {"rev-vdW-DF2": 1.71, "r²SCAN+rVV10": 1.87, "optB88-vdW": 1.44, "RPBE": 4.1, "range": "2.66 eV, 117% of their mean size (0.43 eV without RPBE)", "signs": "agree"}, "clean": {"rev-vdW-DF2": -1.5, "r²SCAN+rVV10": -1.51, "optB88-vdW": -1.47, "RPBE": 0.61}}, "rise_of_the_top_from_the_clean_face_eV": {"rev-vdW-DF2": 3.21, "r²SCAN+rVV10": 3.38, "optB88-vdW": 2.91, "RPBE": 3.5, "range": "0.59 eV, 18% of their mean size (0.47 eV without RPBE)", "signs": "agree"}, "entrance": {"about": "A rough estimate of what it costs to get through the layer. PET-MAD pressed the molecule through the layer onto the slab and lifted it off in several ways, and DFT relaxed only the highest point of the lowest one or two, with the height of its centre held and springs that keep its bonds from stretching far, which can raise it. A point whose layer then moved by over 0.8 Å is passed over, so the easiest way in may be lower. It lay 5.4 Å from the slab. That is no saddle, it includes any rearranging of the layer, and the factor has no entropy. The layer moved by up to 0.6 Å in that relaxation, so a point further in may lie higher.", "above_the_free_molecule_eV": {"rev-vdW-DF2": 1.61, "r²SCAN+rVV10": 1.61, "optB88-vdW": 1.52, "RPBE": 1.94, "range": "0.42 eV, 25% of their mean size (0.09 eV without RPBE)", "signs": "agree"}, "°C": [200, 300, 400], "log10_Boltzmann_factor": {"rev-vdW-DF2": [-17.1, -14.1, -12.0], "r²SCAN+rVV10": [-17.1, -14.2, -12.0], "optB88-vdW": [-16.2, -13.4, -11.4], "RPBE": [-20.7, -17.1, -14.5], "range": [4.5, 3.7, 3.1], "range_without_RPBE": [0.9, 0.8, 0.6]}}, "rates": {"about": "By transition-state theory, at kT/h over the highest in free energy of the top and the two sides, with no tunnelling, diffusion or count of equivalent paths. Where two fragments meet, a constant is per site, and is to be multiplied by both coverages. The adsorbate's atoms vibrate harmonically on a rigid slab, with imaginary modes and those under 50 cm⁻¹ raised to that, which understates the entropy of what is loosely bound. They leave out the layer's own vibrations and the entropy of its arrangements. The products apart have no energy here, so no rise to them is counted.", "°C": [200, 300, 400], "forward": {"rev-vdW-DF2_zero_point_change_to_the_top_eV": -0.06, "rev-vdW-DF2_prefactor_over_the_top_at_300_°C_per_s": "2.3e+11", "log10_rate_constant_per_s": {"rev-vdW-DF2": [-11.9, -7.8, -4.9], "r²SCAN+rVV10": [-13.9, -9.4, -6.3], "optB88-vdW": [-11.4, -7.4, -4.6], "RPBE": [-29.1, -22.0, -17.0], "range": [17.7, 14.6, 12.4], "range_without_RPBE": [2.5, 2.0, 1.7]}}, "from_the_gas": {"about": "Of an ideal gas that is trapped at every collision, and then either leaves or takes this step, on 15 sites a nm². It assumes a free way to where the path begins, which may be a ready hole in the layer, so the real chance may be orders of magnitude lower, as by the entrance's factor.", "collisions_per_site_and_s_at_10_Pa": [4900.0, 4500.0, 4100.0], "log10_chance_per_collision_if_the_way_in_is_free": {"rev-vdW-DF2": [-24.0, -20.6, -18.2], "r²SCAN+rVV10": [-25.6, -22.0, -19.4], "optB88-vdW": [-21.0, -18.2, -16.1], "RPBE": [-49.4, -41.6, -36.1], "range": [28.4, 23.4, 20.0], "range_without_RPBE": [4.6, 3.8, 3.3]}}}, "in_rev-vdW-DF2": {"apart": {"Si2Cl6*": "it lies clear of the slab"}, "along_the_path": {"before": {"eV_against_the_top_on_the_structures_mesh": -1.39, "parting_Si2–Si5_Å": 2.37, "bonded": "Si to 1 Co; Cl to 1 Co (×2)"}, "top": {"eV_against_the_top_on_the_structures_mesh": 0.0, "parting_Si2–Si5_Å": 3.12, "bonded": "Si to 1 Co and 1 Si; Cl to 1 Co (×3)"}, "after": {"eV_against_the_top_on_the_structures_mesh": -0.51, "parting_Si2–Si5_Å": 3.93, "bonded": "Si to 1 Si (×2); Cl to 1 Co (×2)"}}, "at_the_top": {"bonds_to_the_slab_Å": {"Si2–Co(s)": [2.31], "Si2–Si(s)": [2.44], "Cl3–Co(s)": [2.35], "Cl4–Co(s)": [2.36], "Cl7–Co(s)": [2.35]}, "own_bonds_Å": {"Cl1–Si2": 2.15, "Si2–Cl3": 2.28, "Si2–Cl4": 2.31, "Si5–Cl6": 2.14, "Si5–Cl7": 2.23, "Si5–Cl8": 2.16}, "bader_charge_e": -1.05, "bader_charges_e": {"Cl1": -0.71, "Si2": 1.42, "Cl3": -0.63, "Cl4": -0.57, "Si5": 1.56, "Cl6": -0.73, "Cl7": -0.64, "Cl8": -0.74}, "work_function_eV": {"the_layer_alone": 3.63, "with_it": 3.96}, "wavenumbers_cm-1": "117i 39 63 67 77 88 99 105 122 132 144 147 167 171 190 213 228 235 246 320 347 409 431 442", "to_the_nearest_spectators_Å": ["Cl7–H(l) 2.23", "Cl1–H(l) 2.82", "Cl7–O(l) 2.82"], "structure_Å": "Cl1 0.00 0.00 3.85; Si2 0.47 -0.38 1.79; Cl3 -0.62 -2.38 1.92; Cl4 2.46 0.76 2.01; Si5 2.74 -2.18 2.94; Cl6 3.35 -1.26 4.77; Cl7 4.82 -2.44 2.15; Cl8 2.52 -4.21 3.66; Si(s) -0.52 1.01 0.04; Co(s) 1.76 -0.03 -0.10; Co(s) -1.31 -3.06 -0.22; Co(s) 4.80 -3.03 -0.13; H(l) 6.79 -1.59 1.54; H(l) -1.90 1.99 3.22; O(l) 5.75 -5.09 1.87"}}, "notes": ["Si2Cl6* is bound differently on the clean face (Cl to 1 Co (×3); Si to 1 Co), so the two faces' values are of unlike states.", "Some of the clean face's values are from a cell of another width.", "In RPBE the reactant lies above the free molecule at this structure, so barriers and rates from that state mean little there."], "doubts": ["Some of these results are doubtful; see the notes after them."], "notes_on_the_results": {"doubts": ["In rev-vdW-DF2 2 of 5 starts of Si2Cl6* on the clean face didn't stay as they were. The lowest of those became SiCl2SiCl3* + Cl*, 0.03 eV above the given state, which may be short-lived."]}, "run_times": ["a search for a fragment's layers with the learned potential PET-MAD (268 atoms): 9,609 s on 16 vCPUs (AMD EPYC).", "anneals by molecular dynamics, and relaxations with a learned potential, and not DFT (184 atoms): 136 s on one shared H100.", "relaxations with a learned potential, and not DFT (184 atoms): 2 s on one shared H100.", "rev-vdW-DF2 relaxation of a slab in our DFT code, 4 runs (184 atoms): 421 to 984 s each on 16 vCPUs (AMD EPYC).", "rev-vdW-DF2 single point on a slab in our DFT code, with a search for lower electronic states, 3 runs (184 to 192 atoms): 101 to 2,833 s each on 16 vCPUs (AMD EPYC, Intel Xeon).", "a search for a fragment's poses with the learned potential PET-MAD (136 atoms): 1,127 s on 16 vCPUs (AMD EPYC).", "a search for a step's saddles with the learned potential PET-MAD, 2 runs (136 to 192 atoms): 1,781 to 5,912 s each on 16 vCPUs (AMD EPYC).", "a search for a fragment's poses among spectators with the learned potential PET-MAD (192 atoms): 3,241 s on 16 vCPUs (AMD EPYC).", "rev-vdW-DF2 search for a saddle and its ends in our DFT code, with the learned potential PET-MAD choosing the steps, 2 runs (192 atoms): 10,531 to 24,136 s each on 16 vCPUs (Intel Xeon).", "r²SCAN+rVV10 single point on a slab in our DFT code, with a search for lower electronic states, 2 runs (184 to 192 atoms): 383 to 1,030 s each on 16 vCPUs (AMD EPYC, Intel Xeon).", "optB88-vdW single point on a slab in our DFT code, with a search for lower electronic states, 2 runs (184 to 192 atoms): 100 to 113 s each on 16 vCPUs (AMD EPYC, Intel Xeon).", "RPBE single point on a slab in our DFT code, with a search for lower electronic states, 2 runs (184 to 192 atoms): 63 to 209 s each on 16 vCPUs (AMD EPYC, Intel Xeon).", "rev-vdW-DF2 relaxation of a held top in our DFT code, with the learned potential PET-MAD choosing the steps (192 atoms): 721 s on 16 vCPUs (Intel Xeon).", "rev-vdW-DF2 force constants of an adsorbate by finite differences in our DFT code, 2 runs (192 atoms): 1,031 to 1,051 s each on 16 vCPUs (Intel Xeon)."]}